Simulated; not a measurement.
{"formula": "ScZrTi2P2", "space_group": "I4mm", "property": "magnetic ordering temperature, exchange couplings and magnons", "method": {"name": "r²SCAN linear response, with a classical Monte Carlo", "program": "The DFT code and UppASD 6.0.2"}, "notes": ["The spins are turned slightly, with all the electrons free to relax, and the energy is mapped on E = −Σ J e·e over pairs of unit vectors, so a positive J favours parallel spins.", "The model leaves out anisotropy, which can hold a collinear order against a small gain.", "The Curie–Weiss temperature is much rougher than an ordering temperature, and can have the wrong sign where couplings compete.", "A coupling's neighbours are the number of such pairs that an atom of its first site has, on average."], "caution": "Some of these results are doubtful; see the notes after them.", "values": {"neel_temperature_K": null, "mean_field_temperature_K": null, "curie_weiss_temperature_K": -14, "model_keeps_the_order": false, "magnon_bandwidth_meV": null, "mean_spins_with_what_they_induce_μB": {"Ti": 0.52}, "chief_couplings": [{"pair": "Ti–Ti", "distance_Å": 2.62, "neighbours": 2, "spins": "opposed", "J_meV": 7.09}, {"pair": "Ti–Ti", "distance_Å": 2.62, "neighbours": 2, "spins": "parallel", "J_meV": -0.68}, {"pair": "Ti–Ti", "distance_Å": 3.71, "neighbours": 4, "spins": "half opposed", "J_meV": {"from": -2.5, "to": 1.9}}, {"pair": "Ti–Ti", "distance_Å": 5.25, "neighbours": 4, "spins": "opposed", "J_meV": -6.64}, {"pair": "Ti–Ti", "distance_Å": 5.87, "neighbours": 4, "spins": "half opposed", "J_meV": 3.22}, {"pair": "Ti–Ti", "distance_Å": 5.87, "neighbours": 4, "spins": "half opposed", "J_meV": 0.09}, {"pair": "Ti–Ti", "distance_Å": 7.42, "neighbours": 4, "spins": "parallel", "J_meV": {"from": -3.39, "to": -0.21}}, {"pair": "Ti–Ti", "distance_Å": 7.87, "neighbours": 2, "spins": "opposed", "J_meV": 1.02}, {"pair": "Ti–Ti", "distance_Å": 7.87, "neighbours": 2, "spins": "parallel", "J_meV": 0.66}, {"pair": "Ti–Ti", "distance_Å": 8.11, "neighbours": 2, "spins": "half opposed", "J_meV": 0.29}, {"pair": "Ti–Ti", "distance_Å": 8.11, "neighbours": 4, "spins": "half opposed", "J_meV": 0.14}, {"pair": "Ti–Ti", "distance_Å": 8.11, "neighbours": 2, "spins": "half opposed", "J_meV": -0.07}, {"pair": "Ti–Ti", "distance_Å": 8.3, "neighbours": 4, "spins": "half opposed", "J_meV": -1.06}, {"pair": "Ti–Ti", "distance_Å": 8.3, "neighbours": 4, "spins": "half opposed", "J_meV": -0.69}]}, "structure": {"cell": {"a": 3.711, "c": 14.422}, "sites": [["Sc", "2a", 0, 0, 0], ["Zr", "2a", 0, 0, 0.3577], ["Ti", "4b", 0, 0.5, 0.1794], ["P", "2a", 0, 0, 0.5496], ["P", "2a", 0, 0, 0.8089]], "relaxed_in": "r²SCAN", "starting_structure": "a calculated one from the Open Quantum Materials Database"}, "ground_state": {"method": "r²SCAN", "program": "dft", "energy_above_hull_meV_per_atom": 8, "magnetic_order": "antiferromagnetic", "kind_of_order_is_decided_in_this_method": false}, "notes_on_the_results": {"notes": ["In this calculation it is a metal.", "All of one atom's couplings add up to: Ti +12.8 meV. In such a sum each counts as positive where it favours this order. The model fades them out between 12 and 24 Å, and each sum is of the faded ones, though the chief couplings are given whole. Pairs that the crystal's symmetry relates have different couplings in this order, which no Heisenberg model on a rigid lattice would give. One cause may be that the order strains the cell, so that the pairs' lengths differ from those listed by up to 0.02 Å. The couplings are therefore averaged, and then add up to: Ti +22.8 meV. In the model, parallel spins lie 13 meV per spin above this order, with the structure held.", "Cooled in UppASD, the model ends in a spiral or canted state, 0.74 meV per spin below this order. That gain is 6.1% of the cooled state's energy. In that state the Ti–Ti pairs at 5.87 Å that are opposed in this order have a mean cosine of −0.05, and the Ti–Ti pairs at 5.87 Å that are parallel in this order have a mean cosine of +0.05. That is for the averaged couplings. With those that were calculated, a small turn lowers this order's energy markedly, so a canted state or another order may lie lower.", "In a classical Monte Carlo (UppASD) the cooled state orders at 50 K, against 94 K in mean field. Since that state isn't the collinear order that was calculated, neither of its temperatures is given as a value. Couplings from small turns may not hold so far from the calculated order, so they suggest only that turning some spins would lower it. In one direction its order has next to no stiffness, since its layers or chains are hardly coupled or since couplings cancel, and a lone layer or chain of such spins never quite orders. So the Monte Carlo's figure is only an estimate: the temperature at which the order spreads across the finite sample that was simulated, or across one of its layers. Whether and where the real crystal orders would depend on its anisotropy and on quantum fluctuations, which are left out.", "The response is on a k-mesh of 525 points, with a smearing of 0.1 eV.", "A metal's distant couplings converge slowly. In our test on 142 metals of up to 16 atoms, by the force theorem, a k-mesh 1.5 times as fine, with the couplings faded out by 36 Å, changed the mean-field temperature by a median 1%. It changed those stiffnesses and magnon speeds that we would give as values by a median 3%, and one in ten by over 14%, and it reversed the order's stability against small turns in 9 of the metals.", "The remaining notes are on the crystal's structure and ground state.", "The magnetic order is undecided, since the lowest states are too close to rank with confidence. Only some starts reach its moments, and DFT often gives such a metal moments that the real one lacks, so this one's may not be real.", "In its magnetic order, a distortion shifts atoms by up to 0.01 Å, which is averaged out in the structure that is given."]}, "run_times": {"this_property": ["r²SCAN single point (12 atoms, 80 k-points, spin-polarised, light settings): 24 s on 4 vCPUs (AMD EPYC).", "r²SCAN single point with exchange couplings (12 atoms, 525 k-points, spin-polarised): 17 min on 16 vCPUs (Intel Xeon).", "UppASD, classical Heisenberg Monte Carlo temperature scan with the model's ground state (4 spins and 2,372 couplings per cell, supercells of some thousands of spins): 15 min on 2 vCPUs (AMD EPYC).", "Together these used 5.0 vCPU-hours."]}}